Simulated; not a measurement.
{"formula": "Hf4Fe3Ni", "space_group": "Pmmm", "property": "Bader charges", "method": {"name": "r²SCAN, with Bader's analysis of the density", "program": "our DFT code", "known_error": "In our tests on over 100 crystals, our DFT code's and VASP's mean charges of an element differed by 0.01 e in the median, and by about 0.3 e at most, in perchlorates, where our DFT code's match a calculation with all the electrons."}, "notes": ["Sites are numbered by element in the order of the structure's list, and are given only where an element's atoms differ by 0.05 e or more.", "A Bader charge is not an oxidation state: in a salt it's usually smaller, and in an alloy it also counts how the atoms share the space.", "Our own script averages the atoms' charges, and gives any maximum of the density on a bond between two like atoms of a non-metal or metalloid to those atoms.", "Electrons between the atoms, as in an electride, count as an atom's unless the density has a maximum there.", "The values leave out spin–orbit coupling.", "The remaining notes are on the crystal's structure and ground state.", "r²SCAN puts the magnetic metals Cr, Fe and Co too low in energy beside many of their compounds, so one that has been made can seem unstable, most of all where that element is among its competing phases.", "r²SCAN can give a metal moments that are too large, or that the real one lacks, and can choose the wrong order."], "values": {"mean_charges_e": {"Hf": 1.31, "Fe": -1.29, "Ni": -1.35}, "charges_of_unlike_sites_e": {"Hf1": 1.28, "Hf2": 1.35, "Hf3": 1.3, "Fe1": -1.34, "Fe2": -1.27}, "mean_basin_volumes_Å3": {"Hf": 14.0, "Fe": 17.2, "Ni": 17.4}}, "structure": {"cell": {"a": 3.162, "b": 4.456, "c": 8.884}, "sites": [["Hf", "1a", 0, 0, 0], ["Hf", "1c", 0, 0, 0.5], ["Hf", "2r", 0, 0.5, 0.2451], ["Fe", "1f", 0.5, 0.5, 0], ["Fe", "2s", 0.5, 0, 0.2521], ["Ni", "1h", 0.5, 0.5, 0.5]], "relaxed_in": "r²SCAN", "starting_structure": "a calculated one from the Alexandria database"}, "ground_state": {"method": "r²SCAN", "program": "our DFT code", "energy_above_hull_meV_per_atom": 71, "magnetic_order": "ferromagnetic"}, "run_times": {"this_property": ["Our DFT code, r²SCAN single point with Bader charges (8 atoms, 704 k-points, spin-polarised): 61 s on 16 vCPUs (AMD EPYC)."]}}